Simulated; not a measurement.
{"formula": "TaGe2", "space_group": "P4/nmm", "property": "plasma frequency and Fermi velocity", "method": {"name": "r²SCAN", "program": "The DFT code and BoltzTraP2 26.3.1", "known_error": "In our tests on 28 metals, its plasma frequencies missed the measured ones by 13% in the median and were mostly too high, most of all in the magnets Fe and FeSn, at 1.7 and 2.6 times the measured."}, "notes": ["BoltzTraP2 interpolated the bands from 196 irreducible k-points. The sums over the Fermi surface are at 300 K, without spin–orbit coupling. The plasma frequency is Drude's, unscreened. All electrons are taken to have one mean free path λ, which isn't calculated. Correlations that make electrons heavier are left out."], "caution": "The crystal's structure or ground state is in some doubt; see the notes after the results.", "values": {"plasma_frequency_eV": 4.28, "rms_fermi_velocity_1e5_m_per_s": 5.94, "resistivity_times_mean_free_path_1e-16_ohm_m2": 16.6, "lowest_plasma_frequency_eV": 2.37, "highest_plasma_frequency_eV": 4.96, "resistivity_times_mean_free_path_along_best_axis_1e-16_ohm_m2": 12.2, "resistivity_times_mean_free_path_along_worst_axis_1e-16_ohm_m2": 56.4}, "structure": {"origin_choice": 2, "cell": {"a": 3.545, "c": 8.064}, "sites": [["Ta", "2c", 0.25, 0.25, 0.2575], ["Ge", "2a", 0.75, 0.25, 0], ["Ge", "2c", 0.25, 0.25, 0.6007]], "relaxed_in": "r²SCAN", "starting_structure": "a calculated one from the Alexandria database"}, "ground_state": {"method": "r²SCAN", "program": "dft", "energy_above_hull_meV_per_atom": 91, "magnetic_order": "none"}, "notes_on_the_results": {"notes": ["The plasma frequency is 4.96 eV in the ab plane and 2.37 along c, with a root mean square of 4.28. On their own k-mesh, these sums have 0.34 states per eV and atom at the Fermi level.", "The resistivity times λ is 12.2 × 10⁻¹⁶ Ω m² in the ab plane and 56.4 along c, with a harmonic mean of 16.6.", "The remaining notes are on the crystal's structure and ground state.", "Another structure of this formula, a measured one (COD 1528656) in space group P6_222, lies 65 meV per atom below the crystal."]}, "run_times": {"this_property": ["r²SCAN single point with band energies, 3 runs (6 atoms, 432 k-points): from 9 s (bands at 75 k-points) to 23 s (bands at 320 k-points) on 4 vCPUs (AMD EPYC), summing to 50 s.", "BoltzTraP2, band interpolation and Boltzmann transport, 2 runs (6 atoms, 4 bands): 4 s (75 irreducible k-points) and 4 s (196 irreducible k-points) on 4 vCPUs (Intel Xeon).", "Together these used 3.9 vCPU-minutes."]}}